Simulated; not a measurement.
{"step": "CH3CNC(CH2)CH2* → CH2C(CH2)NCCH2* + H*", "face": "θ-CuAl₂(001)", "about": "Part of a network of reactions for the thermal atomic layer deposition of CuAl2 on itself. The slab was cut from the crystal at rev-vdW-DF2's lattice (a = 6.044, c = 4.870 Å), and is 7.1 Å thick, with its lowest 55% of atoms held and Al outermost. In rev-vdW-DF2 it had the lowest surface energy of 29 endings of 9 low-index faces that aren't polar, each in its smallest cell, at chemical potentials midway between those of the film's equilibria with its two neighbouring solids. In rev-vdW-DF2's tests of this slab with Cl, CO and an adatom, a finer k-mesh than the energies' moved an energy of adsorption by up to 0.07 eV (5.8%), a wider cell (where the site was the same) by 0.02 eV (1.8%), and more held layers by 0.10 eV (8.0%), where the percentages are of those energies' mean size. The film is taken to be this form of the crystal, though it may grow in another, or be amorphous.", "method": "Plane-wave PAW DFT in our DFT code. rev-vdW-DF2 made the structures and vibrations, from starts that learned potentials proposed, and r²SCAN+rVV10, optB88-vdW and RPBE are single points on those structures. optB88-vdW is close kin to rev-vdW-DF2, so their agreement shows little, and RPBE has no dispersion, so it binds large fragments too weakly. A star marks what is adsorbed. Each fragment is alone in its cell on a clean face, where a film that grows is crowded and rough. Energies are electronic, with no zero-point energy unless they say so. The slab is Al64Cu24, with its lowest 48 atoms held, in a cell of 1.46 nm² by 25 Å, with a dipole correction. Its k-mesh is 3×3 for structures and 3×3 for energies, which are extrapolated from a Gaussian smearing of 0.2 eV. Each energy had a search for lower electronic states. rev-vdW-DF2's also tested for a magnet, and the other methods have spin only where it found one. Wavenumbers are with the slab held still, so by the reduced mass the stretch of a bond to one of its atoms is too low, by up to about half where that atom is much the lighter. Reactants and products are each at their lowest found, and apart, from runs that aren't among those timed here. Atoms count as bonded within 1.22 times the sum of their covalent radii plus 0.1 Å, and hollows of different stacking aren't told apart.", "search": "The learned potential PET-MAD began 18 scans and 40 guesses with the bonds half made, and refined the lowest, which it also tried at 24 other places. Another learned potential climbed from 32 copies of the lowest tops. DFT tried 2 of the lowest paths, and a lower one may exist. Moves between sites and conformers are taken to be faster than the step. One calculator jumped between all these structures, which is the likely cause of any warning on its trajectory's energy.", "known_errors": ["Against 15 barriers of small molecules on Ru, Rh, Ir and NiAl, derived from measurements (three are those of functionals that match molecular beams, one of them RPBE), the mean absolute error was 0.41 eV (46% of the mean size) in rev-vdW-DF2, 0.50 (55%) in r²SCAN+rVV10, 0.35 (39%) in optB88-vdW and 0.16 (18%) in RPBE. On average rev-vdW-DF2 put the 7 from the gas 0.56 eV (77%) too low, the 5 splittings on the surface 0.29 eV (31%) too low and the 3 recombinations 0.28 eV (22%) too high. In rev-vdW-DF2, 29 differences between them of over 0.2 eV (0.87 on average) were 58% off, and 86% had the right sign. So rev-vdW-DF2 missed our pass mark (0.2 eV and 25%, with differences under 50% off and 85% right in sign). RPBE met it. Trends between faces are barely tested. No measured case had a halogen, a precursor or a large ligand, or was on Mo or a silicide.", "A random 162 steps were searched again on PET-MAD alone, about three times as hard and from another seed. In rev-vdW-DF2 its top was over 0.1 eV lower (about 14% of a typical barrier) in 24, and that much higher in 11. Only 10 of the lower ones were converged saddles that lead to the products, and those were at most 0.5 eV lower.", "As a test of the program alone, VASP made r²SCAN+rVV10 single points on the same structures for 1099 steps of smaller fragments without spin. Its barriers differed from our DFT code's by a mean 0.004 eV (0.6% of their mean size), and by at most 0.03."], "outcome": "The top is a saddle that was converged on DFT's forces, with a negative curvature along its mode. DFT relaxations from its two sides gave the structures before and after it. Those could stop at 0.05 eV/Å, so either may be a shelf and no true minimum.", "top_above_the_reactants_eV": {"rev-vdW-DF2": 0.97, "r²SCAN+rVV10": 0.96, "optB88-vdW": 0.92, "RPBE": 1.02, "range": "0.10 eV, 10% of their mean size (0.05 eV without RPBE)"}, "reaction_energy_eV": {"rev-vdW-DF2": 0.28, "r²SCAN+rVV10": 0.21, "optB88-vdW": 0.16, "RPBE": 0.23, "range": "0.12 eV, 55% of their mean size (0.12 eV without RPBE)", "signs": "agree"}, "rates": {"about": "By transition-state theory, at kT/h over the highest in free energy of the top and the two sides, with no tunnelling, diffusion or count of equivalent paths. Where two fragments meet, a constant is per site, and is to be multiplied by both coverages. The adsorbate's atoms vibrate harmonically on a rigid slab, with imaginary modes and those under 50 cm⁻¹ raised to that, which understates the entropy of what is loosely bound.", "°C": [200, 300, 400], "forward": {"rev-vdW-DF2_zero_point_change_to_the_top_eV": -0.16, "rev-vdW-DF2_prefactor_over_the_top_at_300_°C_per_s": "4.9e+12", "log10_rate_constant_per_s": {"rev-vdW-DF2": [3.9, 5.5, 6.6], "r²SCAN+rVV10": [4.0, 5.6, 6.7], "optB88-vdW": [4.5, 6.0, 7.0], "RPBE": [3.4, 5.1, 6.3], "range": [1.1, 0.9, 0.7], "range_without_RPBE": [0.6, 0.5, 0.4]}}, "backward": {"rev-vdW-DF2_zero_point_change_to_the_top_eV": -0.04, "rev-vdW-DF2_prefactor_over_the_top_at_300_°C_per_s": "2.6e+12", "log10_rate_constant_per_s": {"rev-vdW-DF2": [5.5, 6.7, 7.5], "r²SCAN+rVV10": [4.8, 6.1, 7.0], "optB88-vdW": [4.7, 6.1, 7.0], "RPBE": [4.4, 5.8, 6.8], "range": [1.1, 0.9, 0.7], "range_without_RPBE": [0.8, 0.6, 0.5]}}}, "in_rev-vdW-DF2": {"apart": {"CH3CNC(CH2)CH2*": "C to 1 Al (×2); N to 1 Al; C to 2 Al", "CH2C(CH2)NCCH2*": "C to 1 Al (×3); N to 1 Al", "H*": "H to 1 Al"}, "along_the_path": {"before": {"eV_against_the_top_on_the_structures_mesh": -0.58, "parting_C10–H13_Å": 1.11, "bonded": "C to 1 Al (×2); N to 1 Al; C to 2 Al"}, "top": {"eV_against_the_top_on_the_structures_mesh": 0.0, "parting_C10–H13_Å": 1.56, "bonded": "C to 1 Al (×3); N to 1 Al; H to 1 Al"}, "after": {"eV_against_the_top_on_the_structures_mesh": -0.73, "parting_C10–H13_Å": 3.77, "bonded": "C to 1 Al (×3); N to 1 Al; H to 1 Al"}}, "at_the_top": {"bonds_to_the_slab_Å": {"C1–Al(s)": [2.06], "C5–Al(s)": [2.07], "N8–Al(s)": [1.9], "C9–Al(s)": [1.99], "H13–Al(s)": [1.82]}, "own_bonds_Å": {"C1–C4": 1.46, "C4–C5": 1.45, "C4–N8": 1.34, "N8–C9": 1.45, "C9–C10": 1.4}, "bader_charge_e": -2.79, "bader_charges_e": {"C1": -0.56, "C4": 0.48, "C5": -0.56, "N8": -1.43, "C9": -0.4, "C10": -0.06}, "work_function_eV": {"clean": 4.06, "with_it": 3.94}, "largest_move_of_a_slab_atom_Å": 0.89, "wavenumbers_cm-1": "1018i 137 147 210 237 293 314 355 398 445 453 504 527 613 649 686 716 846 874 885 929 963 971 1014 1076 1122 1171 1274 1313 1396 1412 1428 1441 2973 2984 2987 3039 3063 3066", "structure_Å": "C1 0.00 0.00 2.18; H2 0.15 -0.91 2.78; H3 -0.91 0.53 2.50; C4 1.18 0.86 2.17; C5 2.49 0.28 2.38; H6 2.50 -0.64 2.97; H7 3.26 1.00 2.70; N8 1.04 2.14 1.80; C9 2.11 3.11 1.85; C10 1.78 4.22 2.63; H11 1.09 4.08 3.48; H12 2.53 5.01 2.77; H13 0.71 5.08 1.89; Al(s) -0.47 -0.65 0.28; Al(s) 2.98 -0.19 0.42; Al(s) 0.07 2.68 0.25; Al(s) 3.42 3.19 0.35; Al(s) -0.28 5.48 0.41"}}, "doubts": ["Some of these results are doubtful; see the notes after them."], "notes_on_the_results": {"doubts": ["CH2C(CH2)NCCH2* moves an atom of the slab by 0.9 Å, so it doesn't simply lie on the face as that was cut.", "The top moves an atom of the slab by 0.89 Å, so it doesn't simply lie on the face as that was cut."]}, "run_times": ["a search for a fragment's poses with the learned potential PET-MAD (101 atoms): 936 s on 16 vCPUs (Intel Xeon).", "a search for a step's saddles with the learned potential PET-MAD (101 atoms): 946 s on 16 vCPUs (AMD EPYC).", "rev-vdW-DF2 search for a saddle and its ends in our DFT code, with the learned potential PET-MAD choosing the steps (101 atoms): 1,611 s on 16 vCPUs (Intel Xeon).", "rev-vdW-DF2 relaxation of a slab in our DFT code (88 atoms): 45 s on 16 vCPUs (AMD EPYC).", "rev-vdW-DF2 single point on a slab in our DFT code, with a search for lower electronic states, 3 runs (88 to 101 atoms): 29 to 243 s each on 16 vCPUs (AMD EPYC).", "r²SCAN+rVV10 single point on a slab in our DFT code, with a search for lower electronic states, 2 runs (88 to 101 atoms): 112 to 133 s each on 16 vCPUs (AMD EPYC).", "optB88-vdW single point on a slab in our DFT code, with a search for lower electronic states, 2 runs (88 to 101 atoms): 32 to 108 s each on 16 vCPUs (AMD EPYC, Intel Xeon).", "RPBE single point on a slab in our DFT code, with a search for lower electronic states, 2 runs (88 to 101 atoms): 34 to 143 s each on 16 vCPUs (AMD EPYC, Intel Xeon).", "searches for saddles and their ends with a learned potential, and not DFT (101 atoms): 21 s on one shared H100.", "rev-vdW-DF2 force constants of an adsorbate by finite differences in our DFT code, 3 runs (101 atoms): 876 to 2,238 s each on 16 vCPUs (AMD EPYC, Intel Xeon)."]}